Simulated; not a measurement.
{"formula": "SrAuZn2Sn", "space_group": "I4mm", "property": "Mössbauer parameters", "of": {"nucleus": "119Sn"}, "method": {"name": "r²SCAN", "program": "dft", "known_error": "In our tests its isomer shifts missed 27 measured ones by 0.12 mm/s on average, and its splittings were typically a quarter off, and too large for tin(II)."}, "notes": ["The parameters are for atoms at rest. Velocities are for the γ ray of 23.87 keV. The splitting has the sign of eQVzz, for the excited level's tabulated quadrupole moment Q of −132 mb (Stone, IAEA, INDC(NDS)-0833, 2021).", "The isomer shift is against CaSnO₃ or SnO₂, from the density at the nucleus by a straight line that is fitted to the measured shifts of 27 sites. How well it ranks similar crystals hasn't been tested.", "Spin–orbit coupling is left out, which can move the gradients at and beside Au and Sn. In our tests it moved some heavy elements' by next to nothing, and Bi's in Bi₂Se₃ by over half.", "The remaining notes are on the crystal's structure and ground state.", "r²SCAN puts grey tin, the reference for Sn, about 0.1 eV per atom too far below white tin, the metal (against the real difference in Mehl et al., arXiv:2010.07168). So a metal's formation energy can be about 0.1 eV too high for each Sn atom, as our fit to measured intermetallics also finds, with a wide scatter. That changes its energy above the hull only where elemental Sn is a competing phase."], "values": {"sites": {"Sn": {"isomer_shift_mm_per_s": 1.94, "quadrupole_splitting_mm_per_s": -0.85, "Vzz_1e21_V_per_m2": 10.3, "asymmetry": 0, "Vzz_axis": "along c (towards a neighbouring Au)"}}}, "structure": {"cell": {"a": 4.497, "c": 11.21}, "sites": [["Sr", "2a", 0, 0, 0], ["Au", "2a", 0, 0, 0.3787], ["Zn", "4b", 0, 0.5, 0.2598], ["Sn", "2a", 0, 0, 0.6233]], "relaxed_in": "r²SCAN", "starting_structure": "a calculated one from the Open Quantum Materials Database"}, "ground_state": {"method": "r²SCAN", "program": "dft", "energy_above_hull_meV_per_atom": 31, "magnetic_order": "none"}, "notes_on_the_results": {"notes": ["By Löwdin's projections, Sn's valence shell holds 1.53 s and 3.62 p electrons, of which the p orbital along the axis of Vzz holds 1.10 electrons, and the two across it 1.26 each on average. These counts move charge from anions to cations, so they compare only between sites with like neighbours, and to about 0.03 electron. In our tests an imbalance of under 0.2 electron followed the gradient poorly. In a few test crystals an s electron was worth about +3.6 mm/s of shift, and a p electron −0.4."]}, "run_times": {"this_property": ["r²SCAN single point with electric field gradients (5 atoms, 3,888 k-points): 17 s on 16 vCPUs (AMD EPYC).", "r²SCAN single point with electric field gradients (5 atoms, 1,600 k-points): 29 s on 4 vCPUs (AMD EPYC).", "r²SCAN single point (5 atoms, 864 k-points): 25 s on 4 vCPUs (AMD EPYC).", "Together these used 8.1 vCPU-minutes."]}}